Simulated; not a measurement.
{"formula": "VF4", "space_group": "Pnnm", "property": "orbital make-up of the electronic states", "method": {"name": "r²SCAN+U+rVV10 (U = 1 eV on V), with Löwdin's projections of the states", "program": "our DFT code", "known_error": "In our tests on eleven compounds of Cr to Ni, VASP's U, which acts on other orbitals than our DFT code's, gave the d states 1 to 9 points more of the valence edge, in one made the lowest empty state another band's, and moved the d states' centre up by up to 0.4 eV and the anion's p down by up to 0.6 in the five where those were compared, while another choice of orbitals often changes a share by 10 to 60% of itself."}, "notes": ["Our DFT code projects the states on free atoms' orbitals, made orthogonal by Löwdin's method, and our own script averages over energy, so counts and shares are approximate.", "A shell's centre is the mean energy of the middle 80% of its filled states, over all its element's atoms, and its marks are the means around their 10% and 90% points. Its count includes its share of the bonds, so a formally empty shell has one too.", "What a shell has below the lowest energy that is counted, as in the 2s bands of N, O and F, is left out, so its count can be short.", "Energies are from the valence-band top, and states are counted down to −12 eV. A shell may have gaps between its marks, so its centre is a mean and needn't be a level. Weight in a distant band can pull a mark far out, and the centre too.", "The U lowers the filled states of the shell that it acts on and raises the empty ones, so these figures depend on its size.", "The shares of the highest filled and the lowest empty state are means over any states that are degenerate with them. Those within 0.3 eV can differ, since a flatter band nearby can outweigh that state.", "The rest of the states lies in shells that aren't named, such as most elements' outer s, or in no orbital, as between the atoms. Most metals' empty p shells aren't projected on, so their neighbours' counts and shares take in part of that weight.", "The remaining notes are on the crystal's structure and ground state.", "In our tests on five chlorides and bromides, the gap in r²SCAN with a U was up to 1.5 eV too narrow. We have tested no fluoride, whose gap may be several eV too narrow.", "r²SCAN+U+rVV10 can choose the wrong magnetic order, or give one to a crystal that really has none.", "A U can give moments to a compound with one d electron that really has none, as it does the metal SrVO₃, and VO₂, whose ions really pair.", "With a U, an order of the d orbitals can distort a crystal far more than it really does."], "caution": "The crystal's structure or ground state is in some doubt; see the notes after the results.", "values": {"filled_shells": {"V 3d": {"electrons_per_atom": 2.7, "centre_eV": -4.02, "lower_mark_eV": -6.2, "upper_mark_eV": -0.1}, "F 2p": {"electrons_per_atom": 5.5, "centre_eV": -4.18, "lower_mark_eV": -5.9, "upper_mark_eV": -2.9}}, "shares_within_0.3_eV_of_the_valence_band_top_percent": {"V 3d": 71, "F 2p": 27, "the rest": 2}, "shares_within_0.3_eV_of_the_conduction_band_bottom_percent": {"V 3d": 80, "F 2p": 19, "the rest": 2}, "shares_of_the_highest_filled_state_percent": {"V 3d": 69, "F 2p": 30, "the rest": 1}, "shares_of_the_lowest_empty_state_percent": {"V 3d": 82, "F 2p": 17, "the rest": 1}}, "structure": {"cell": {"a": 7.702, "b": 8.989, "c": 3.832}, "sites": [["V", "4g", 0.2025, 0.0291, 0], ["F", "4g", 0.0267, 0.8731, 0], ["F", "4g", 0.2903, 0.2037, 0], ["F", "4g", 0.3056, 0.5285, 0], ["F", "4g", 0.36, 0.8936, 0]], "relaxed_in": "r²SCAN+U+rVV10 (U = 1 eV on V)", "starting_structure": "a calculated one from the Materials Project"}, "ground_state": {"method": "r²SCAN+U+rVV10", "program": "our DFT code", "energy_above_hull_meV_per_atom": 26, "magnetic_order": "antiferromagnetic"}, "notes_on_the_results": {"notes": ["The remaining notes are on the crystal's structure and ground state.", "The crystal's relaxation began in space group Pnma with 40 atoms in the primitive cell, and ended within 0.03 Å of the higher symmetry of space group Pnnm.", "The crystal lies 26 meV per atom above another structure of this formula, a measured one (COD 1539645) in space group P2_1/c.", "The electrons with a U may settle in several states, and this is the lowest that a search found in this cell."]}, "run_times": {"this_property": ["Our DFT code, r²SCAN+U+rVV10 single point with density of states (40 atoms, 48 k-points, 448-point k-mesh for the density of states, spin-polarised): 31 min on 16 vCPUs (Intel Xeon)."]}}